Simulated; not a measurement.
{"formula": "Y3Ga5O12", "space_group": "Ia-3d", "property": "point defect", "of": {"defect": "N on O's site"}, "method": {"name": "HSE06 supercell at one k-point, with the atoms held where r²SCAN left them after a search in PBEsol, and corrected for its size", "program": "VASP 6.6.1, with our DFT code for the band gap and the permittivities, and pydefect 0.10.1 for the correction", "known_error": "Only two deep acceptors' levels were checked, which were 0.06 and 0.13 eV deeper than measured."}, "notes": ["The remaining notes are on the crystal's structure and ground state.", "The gap in r²SCAN is typically 20 to 30% too narrow, by our tests."], "caution": "Some of these results are doubtful; see the notes after them.", "structure": {"cell": {"a": 12.282}, "sites": [["Y", "24c", 0.125, 0, 0.25], ["Ga", "16a", 0, 0, 0], ["Ga", "24d", 0.375, 0, 0.25], ["O", "96h", 0.0276, 0.0552, 0.6499]], "relaxed_in": "r²SCAN", "starting_structure": "a measured one from the Crystallography Open Database"}, "values": {"host_band_gap_eV": 5.35, "stable_charges": [3, 2, 1, 0, -1], "further_charges_may_be_stable": true, "transition_levels": [{"charges": "+3/+2", "above_valence_band_eV": 1.07, "below_conduction_band_eV": 4.28}, {"charges": "+2/+1", "above_valence_band_eV": 1.74, "below_conduction_band_eV": 3.61}, {"charges": "+1/0", "above_valence_band_eV": 1.93, "below_conduction_band_eV": 3.41}, {"charges": "0/-1", "above_valence_band_eV": 2.47, "below_conduction_band_eV": 2.87}]}, "ground_state": {"method": "r²SCAN", "program": "our DFT code", "energy_above_hull_meV_per_atom": 0, "magnetic_order": "none"}, "notes_on_the_results": {"notes": ["Charges from +3 to −1 were calculated, in a supercell of 80 atoms whose images lie 10.6 Å apart. There, at one mean-value k-point, away from Γ, VASP relaxed 14 defect structures with PBEsol, and then, with r²SCAN, the best at each charge that the defect held. A relaxation stops, often at its first step in the second functional, once it is predicted to gain under 4 meV more in the first or 8 meV in the second, and that gain is counted. One that runs out of steps may have up to 50 meV left. The size correction (after Kumagai and Oba) uses a static permittivity of 12.5.", "VASP then ran HSE06 on five of the defect's structures and on the perfect cell, with the atoms held. Those are the states that were stable in r²SCAN or might become so, and the hybrid hasn't tested any other charge. The valence-band top is the perfect cell's highest level, moved by r²SCAN's step from its k-point to the true top, and the gap of 5.3 eV is HSE06's by our DFT code.", "As the Fermi level rises through the gap, the defect's charge goes from +3 to +2, then +1, then 0, then −1. (+3/+2) lies 1.07 eV above the valence-band top and 4.28 eV below the conduction-band bottom. (+2/+1) lies 1.74 eV above the valence-band top and 3.61 eV below the conduction-band bottom. (+1/0) lies 1.93 eV above the valence-band top and 3.41 eV below the conduction-band bottom. (0/−1) lies 2.47 eV above the valence-band top and 2.87 eV below the conduction-band bottom.", "Counting from the valence-band top, the study from r²SCAN's energies, in the same gap, has (+3/+2) at 1.09 eV; (+2/0) at 1.71 eV; (0/−1) at 2.55 eV.", "At a charge of −1, it has 2 Ga at 1.83 to 1.92 Å and 2 Y at 2.30 Å, where O had 2 Ga at 1.84 to 1.99 Å and 2 Y at 2.34 to 2.44 Å. At a charge of 0, with one unpaired electron and 73% of the atoms' spin on one N, it has 2 Ga at 1.88 to 1.99 Å and 2 Y at 2.40 to 2.52 Å, where O had 2 Ga at 1.84 to 1.99 Å and 2 Y at 2.34 to 2.44 Å. At a charge of +1, it has 1 O at 1.54 Å, 2 Ga at 1.90 to 2.08 Å and 1 Y at 2.39 Å, where O had 2 Ga at 1.84 to 1.99 Å and 2 Y at 2.34 to 2.44 Å (of which 1 Y is now 2.96 Å away), and lies 0.6 Å off the site, and one O atom has moved 0.9 Å towards the defect's site. At a charge of +2, with one unpaired electron and 66% of the atoms' spin on one N, it has 1 O at 1.39 Å and 2 Ga at 1.95 to 2.15 Å, where O had 2 Ga at 1.84 to 1.99 Å and 2 Y at 2.34 to 2.44 Å (of which 2 Y are now 2.69 to 3.13 Å away), and lies 0.7 Å off the site, and one O atom has moved 1.0 Å towards the defect's site. At a charge of +3, with two unpaired electrons and 83% of the atoms' spin on one N and one O, it has 1 O at 1.29 Å, where O had 2 Ga at 1.84 to 1.99 Å and 2 Y at 2.34 to 2.44 Å (of which 2 Y are now 2.66 to 3.27 Å away and 2 Ga are now 2.08 to 2.48 Å away), and lies 0.9 Å off the site, and one O atom has moved 0.9 Å towards the defect's site.", "At a charge of +3, HSE06 leaves a force of 1.9 eV/Å, net of any in the perfect cell, on an atom, so that state might gain up to some tenths of an eV by relaxing.", "No charge more positive than +3 was calculated, though it may reach one, so a level may be missing. Each charge's spin was chosen in PBEsol, at a k-point that splits degenerate levels, so a higher one may be the true one. Only the nearest neighbours are listed, so longer bonds may be left out.", "The charge +1 is stable by only 0.09 eV, which is within this method's error, so it may not be stable at all. HSE06 often makes so wide a gap too narrow, by a few tenths of an eV or, in the widest, by over 2 eV, so levels may lie further from one edge or both than is given, and one just inside the true gap may be missed."]}, "run_times": {"this_property": ["Our DFT code, r²SCAN single point (80 atoms, 3×3×3 k-mesh): 10 s on 16 vCPUs (AMD EPYC).", "Our DFT code, HSE06 single point (80 atoms, 2×2×2 k-mesh): 2.6 min on 32 vCPUs (AMD EPYC).", "Our DFT code, r²SCAN single point with band energies (80 atoms, 3×3×3 k-mesh, bands at 4 k-points): 16 s on 16 vCPUs (AMD EPYC).", "Our DFT code, r²SCAN DFPT Γ-point phonons, permittivity and Born charges with their ground state (80 atoms, 3×3×3 k-mesh, further k-points of its own for the field's response): 7.0 min on 16 vCPUs (AMD EPYC).", "pydefect, finite-size charge corrections, 19 runs: 2 to 3 s each on 4 vCPUs (AMD EPYC), summing to 45 s.", "Its runs, timed or not, include those on the perfect crystal, and the semilocal search for the defect's structures."]}}